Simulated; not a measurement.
{"formula": "InGaS3", "space_group": "Cmc2_1", "property": "point defect", "of": {"defect": "Ga on In's site"}, "method": {"name": "HSE06 supercell at one k-point, with the atoms held where r²SCAN+rVV10 left them after a search in PBEsol, and corrected for its size", "program": "VASP 6.6.1, with our DFT code for the band gap and the permittivities, and pydefect 0.10.1 for the correction", "known_error": "This sort of defect wasn't checked systematically, but donors' levels deeper than 0.1 eV were 0.3 eV from measured ones on average, and anion vacancies' 0.5 eV; it binds localised holes less deeply than our study in r²SCAN, by up to 2 eV in the widest gaps."}, "notes": ["Charges from +4 to −2 were calculated, in a supercell of 50 atoms whose images lie 9.7 Å apart. There, at one mean-value k-point, away from Γ, VASP relaxed 26 defect structures with PBEsol, and then, with r²SCAN+rVV10, the best at each charge that the defect held. A relaxation stops, often at its first step in the second functional, once it is predicted to gain under 4 meV more in the first or 8 meV in the second, and that gain is counted. One that runs out of steps may have up to 50 meV left. The size correction (after Kumagai and Oba) uses a static permittivity of 6.7 to 12.6 by axis.", "An electron that might trap itself beside it wasn't sought. This Ga has no valence electron left to give once the defect's charge is 0, so at +2 the further holes are on the host's atoms. Only the nearest neighbours are listed, so longer bonds may be left out.", "The remaining notes are on the crystal's structure and ground state.", "The gap in r²SCAN+rVV10 is typically 20 to 30% too narrow, by our tests."], "caution": "Some of these results are doubtful; see the notes after them.", "structure": {"cell": {"a": 3.763, "b": 19.235, "c": 6.157}, "sites": [["In", "4a", 0, 0.1667, 0], ["Ga", "4a", 0, 0.3856, 0.0555], ["S", "4a", 0, 0.0646, 0.7064], ["S", "4a", 0, 0.2797, 0.2402], ["S", "4a", 0, 0.3969, 0.6948]], "relaxed_in": "r²SCAN+rVV10", "starting_structure": "a calculated one from the Materials Project"}, "values": {"host_band_gap_eV": 2.77, "stable_charges": [2, 0], "transition_levels": [{"charges": "+2/0", "above_valence_band_eV": 0.28, "below_conduction_band_eV": 2.49}]}, "ground_state": {"method": "r²SCAN+rVV10", "program": "our DFT code", "energy_above_hull_meV_per_atom": 0, "magnetic_order": "none"}, "notes_on_the_results": {"notes": ["VASP then ran HSE06 on five of the defect's structures and on the perfect cell, with the atoms held. Those are the states that were stable in r²SCAN or might become so, and the hybrid hasn't tested any other charge. The valence-band top is the perfect cell's highest level, moved by r²SCAN's step from its k-point to the true top, and the gap of 2.8 eV is HSE06's by our DFT code.", "As the Fermi level rises through the gap, the defect's charge goes from +2 to 0. (+2/0) lies 0.28 eV above the valence-band top and 2.49 eV below the conduction-band bottom. It takes more than one electron at once (negative U), and there the charge +1 lies 0.27 eV higher. No negative state was found to be stable in the gap (though the crossing (0/−1) lies only 0.27 eV inside the conduction band).", "Counting from the valence-band top, the study from r²SCAN+rVV10's energies, in the same gap, has (+2/+1) at 0.05 eV; (+1/0) at 0.25 eV. That study's energy at a charge of +1 isn't plain r²SCAN's, whose self-interaction tends to spread a carrier. The trapped hole's energy is taken from its orbital, as calculated in the same structure without that carrier.", "At a charge of 0, it has 6 S at 2.40 to 2.55 Å, where In had 6 S at 2.54 to 2.68 Å. At a charge of +2, it has 5 S at 2.32 to 2.56 Å, where In had 6 S at 2.54 to 2.68 Å (of which 1 S is now 3.00 Å away), and lies 0.6 Å off the site, and one S atom has moved 1.1 Å off its site, and two S have formed a bond of 2.12 Å.", "At a charge of +4, HSE06 leaves a force of 0.7 eV/Å, net of any in the perfect cell, on an atom of a localised state that misses being stable by 0.13 eV, so that state might gain up to some tenths of an eV by relaxing.", "That near the valence-band top, and at so high a charge, (+2/0) may not lie in the gap at all, given the error of the correction for the cell's size.", "HSE06 often makes so wide a gap too narrow, by a few tenths of an eV or, in the widest, by over 2 eV, so levels may lie further from one edge or both than is given, and one just inside the true gap may be missed."]}, "run_times": {"this_property": ["Our DFT code, r²SCAN single point, 2 runs (10 atoms): 9 s (40 k-points) and 22 s (200 k-points) on 4 vCPUs (AMD EPYC).", "Our DFT code, r²SCAN single point with band energies, 3 runs (10 atoms): from 12 s (40 k-points, bands at 14 k-points) to 25 s (40 k-points, bands at 63 k-points) on 4 vCPUs (AMD EPYC), summing to 50 s.", "Our DFT code, HSE06 single point with band energies (10 atoms, 48 k-points, bands at 4 k-points): 66 s on 16 vCPUs (AMD EPYC).", "Our DFT code, r²SCAN DFPT Γ-point phonons, permittivity and Born charges with their ground state (10 atoms, 60 k-points, further k-points of its own for the field's response): 38 s on 16 vCPUs (AMD EPYC).", "pydefect, finite-size charge corrections, 38 runs: 2 to 6 s each on 4 vCPUs (AMD EPYC), summing to 99 s.", "Its runs, timed or not, include those on the perfect crystal, and the semilocal search for the defect's structures."]}}